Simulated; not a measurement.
{"formula": "VNi12Sn3", "space_group": "P4/mmm", "property": "electric field gradients and quadrupole couplings", "method": {"name": "r²SCAN", "program": "our DFT code", "known_error": "In our tests on 74 crystals, 83 quadrupole couplings of various elements lay typically 10% from the measured ones, and within 25% four times in five, though small ones can be far off."}, "notes": ["The gradients are for atoms at rest. Vzz is the tensor's principal value of largest size. A coupling is the size of eQVzz/h, for the isotope's tabulated quadrupole moment Q (Stone, IAEA, INDC(NDS)-0833, 2021). A site's number counts its element's sites in the structure's order.", "Spin–orbit coupling is left out, which can move the gradients at and beside Sn. In our tests it moved some heavy elements' by next to nothing, and Bi's in Bi₂Se₃ by over half."], "caution": "Some of these results are doubtful; see the notes after them.", "structure": {"cell": {"a": 3.655, "c": 14.507}, "sites": [["V", "1a", 0, 0, 0], ["Ni", "1c", 0.5, 0.5, 0], ["Ni", "1d", 0.5, 0.5, 0.5], ["Ni", "2h", 0.5, 0.5, 0.2424], ["Ni", "4i", 0, 0.5, 0.1127], ["Ni", "4i", 0, 0.5, 0.3716], ["Sn", "1b", 0, 0, 0.5], ["Sn", "2g", 0, 0, 0.2448]], "relaxed_in": "r²SCAN", "starting_structure": "a calculated one from the Alexandria database"}, "values": {"sites": {"V": {"Vzz_1e21_V_per_m2": 1.33, "asymmetry": 0.0, "Vzz_axis": "along c", "isotope": "51V", "quadrupole_coupling_size_MHz": 1.67, "highest_NQR_line_MHz": 0.359}, "Ni1": {"Vzz_1e21_V_per_m2": -4.63, "asymmetry": 0.0, "isotope": "61Ni", "quadrupole_coupling_size_MHz": 18.1, "highest_NQR_line_MHz": 9.07}, "Ni2": {"Vzz_1e21_V_per_m2": -4.23, "asymmetry": 0.0, "isotope": "61Ni", "quadrupole_coupling_size_MHz": 16.6, "highest_NQR_line_MHz": 8.28}, "Ni3": {"Vzz_1e21_V_per_m2": -3.68, "asymmetry": 0.0, "isotope": "61Ni", "quadrupole_coupling_size_MHz": 14.4, "highest_NQR_line_MHz": 7.21}, "Ni4": {"Vzz_1e21_V_per_m2": -4.26, "asymmetry": 0.62, "isotope": "61Ni", "quadrupole_coupling_size_MHz": 16.7, "highest_NQR_line_MHz": 8.85}, "Ni5": {"Vzz_1e21_V_per_m2": -4.13, "asymmetry": 0.18, "isotope": "61Ni", "quadrupole_coupling_size_MHz": 16.2, "highest_NQR_line_MHz": 8.13}, "Sn1": {"Vzz_1e21_V_per_m2": -0.01}, "Sn2": {"Vzz_1e21_V_per_m2": 1.5, "asymmetry": 0.0}}}, "ground_state": {"method": "r²SCAN", "program": "our DFT code", "energy_above_hull_meV_per_atom": 5, "magnetic_order": "none"}, "notes_on_the_results": {"notes": ["By Löwdin's projections, V's d orbitals hold 3.92 electrons, and dxy + dx²−y² − (dxz + dyz)/2 − dz² is +0.05, with z along the axis of Vzz. These counts move charge from anions to cations, so they compare only between sites with like neighbours, and to about 0.03 electron. A positive imbalance makes Vzz more positive, but uneven p orbitals, which aren't counted, often outweigh it.", "The gradient at Ni1, Ni2, Ni3, Ni4 and Ni5 is less sure than the known error says. In our repeats of gradients over 0.3 × 10²¹ V/m² that passed our other checks, our DFT code's and VASP's sizes differed by over a quarter at 17 of 48 sites of Ni and 12 of 44 of Ir, against 4% of all others.", "At Ni1, Ni2, Ni3, Ni4, Ni5, Sn1 and Sn2, a coarser mesh of k-points may change the gradient by up to a quarter, or by 0.04 × 10²¹ V/m² where it is small.", "At Sn1 the asymmetry comes out as 0.00. Only Vzz is given as a value, and it shows only that the gradient is near zero, since in a metal so small a one may be mostly the k-mesh's noise."]}, "run_times": {"this_property": ["Our DFT code, r²SCAN single point with electric field gradients (16 atoms, 972 k-points): 35 s on 16 vCPUs (Intel Xeon).", "Our DFT code, r²SCAN single point with electric field gradients (16 atoms, 484 k-points): 2.0 min on 4 vCPUs (Intel Xeon).", "Our DFT code, r²SCAN single point (16 atoms, 1,176 k-points): 92 s on 16 vCPUs (Intel Xeon).", "Together these used 42 vCPU-minutes."]}}